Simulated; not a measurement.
{"formula": "EuLuF5", "space_group": "C2/c", "property": "refractive index and optical absorption", "method": {"name": "r²SCAN by independent particles, moved to HSE06's gap, without excitons, local fields, phonons or spin–orbit coupling", "program": "dft", "known_error": "We have no test on magnets, and in our tests on 54 other crystals with direct gaps over 1.2 eV, it missed the refractive index measured below the gap by 3% on average."}, "notes": ["Spin–orbit coupling, which is left out, may change the gap and this spectrum.", "r²SCAN puts lutetium's filled 4f level too high, so it may form the valence top here or mix into it, where a real crystal's doesn't.", "The onsets share the error of HSE06's gap. In our tests on three rock-salt chalcogenides of divalent europium, HSE06's gap was 1 to 1.5 eV narrower than the measured one, and we have no test on its other compounds.", "The remaining notes are on the crystal's structure and ground state.", "r²SCAN can make the volume of a compound of divalent Eu 5% too small.", "r²SCAN puts europium's filled 4f states too high, so the real gap may be much wider than r²SCAN's.", "r²SCAN can choose the wrong magnetic order, or give one to a crystal that really has none."], "caution": "Some of these results are doubtful; see the notes after them.", "values": {"refractive_index_at_long_wavelengths": 1.6, "electronic_permittivity": 2.56, "refractive_index_at_589_nm": 1.62, "refractive_index_at_589_nm_by_polarisation": {"along a": 1.61, "perpendicular to the ab plane": 1.62, "along b": 1.62}, "birefringence_at_long_wavelengths": 0.013, "birefringence_at_589_nm": 0.013, "abbe_number": 47, "onset_of_direct_absorption_at_1_per_μm_eV": 4.17, "onset_above_band_gap_eV": 0.55, "onset_of_direct_absorption_at_10_per_μm_eV": 5.16, "direct_absorption_at_589_nm_per_μm": 0, "efficiency_of_an_ideal_solar_cell_0.5_μm_thick_by_direct_absorption_percent": 0.0}, "structure": {"cell": {"a": 4.267, "b": 15.496, "c": 5.61, "beta": 93.04}, "sites": [["Eu", "4e", 0, 0.1745, 0.25], ["Lu", "4e", 0, 0.4241, 0.25], ["F", "4e", 0, 0.8776, 0.25], ["F", "8f", 0.01, 0.3118, 0.0032], ["F", "8f", 0.2331, 0.4633, 0.6002]], "relaxed_in": "r²SCAN", "starting_structure": "a guess, made by putting other elements into another crystal's structure, and relaxing or resizing it with learned potentials"}, "ground_state": {"method": "r²SCAN", "program": "dft", "energy_above_hull_meV_per_atom": 0, "magnetic_order": "ferromagnetic", "kind_of_order_is_decided_in_this_method": false}, "notes_on_the_results": {"notes": ["Every transition is moved up by 2.31 eV, which makes the least direct gap 3.62 eV, as in HSE06. That is also its band gap, to within 0.02 eV.", "The transition across r²SCAN's least direct gap, at Γ, is forbidden or nearly so: its Kane energy 2|p|²/m is under 0.01 eV. No transition at that point up to 3.0 eV higher has a mean Kane energy of 1 eV.", "Direct absorption that is under 1 per μm, but can still matter in a thick piece, begins at the least direct gap of 3.62 eV.", "The polarisations' onsets lie close together: their spread, from where one reaches 1 per μm to where all do, is 0.07 eV.", "Up to 11 eV, the mean ε₂, smoothed by 0.1 eV, has peaks of 0.54 at 4.6 eV and 0.68 at 5.9 eV.", "The shift exceeds the gap that it corrects, so the strength of the absorption near the edge is uncertain. Where that absorption is strong, the index is uncertain too, even at long wavelengths. In a magnet one shift for all transitions is crude, and those within an ion's own shell, which colour many such crystals, are missing. r²SCAN misplaces the f levels of Eu, so the transitions from or to them are unreliable.", "The remaining notes are on the crystal's structure and ground state.", "The magnetic order is undecided, since the lowest states are too close to rank with confidence.", "The gap depends on the order: in r²SCAN and on the same k-points, another state, with opposed spins and no net moment, has a gap that is 0.11 eV wider."]}, "run_times": {"this_property": ["HSE06 single point with band energies (14 atoms, 36 k-points, bands at 5 k-points, spin-polarised): 30 s on 16 vCPUs (Intel Xeon).", "r²SCAN single point with independent-particle optics (14 atoms, 240 k-points, 120-point k-mesh for the optics, 159 bands, k·p interpolation between the k-points, spin-polarised): 1.7 min on 16 vCPUs (Intel Xeon).", "r²SCAN single point with independent-particle optics (14 atoms, 240 k-points, 1 k-point for the optics, 53 empty bands, spin-polarised): 2.0 min on 16 vCPUs (Intel Xeon).", "Together these used 66 vCPU-minutes."]}}